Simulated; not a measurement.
{"formula": "SrIr2Ga3", "space_group": "Cmcm", "property": "electric field gradients and quadrupole couplings", "method": {"name": "r²SCAN", "program": "dft", "known_error": "These runs use's own PAW data, which differ from the ground state's."}, "notes": ["The gradients are for atoms at rest. Vzz is the tensor's principal value of largest size. A coupling is the size of eQVzz/h, for the isotope's tabulated quadrupole moment Q (Stone, IAEA, INDC(NDS)-0833, 2021). A site's number counts its element's sites in the structure's order.", "Spin–orbit coupling is left out, which can move the gradients at and beside Ir. In our tests it moved some heavy elements' by next to nothing, and Bi's in Bi₂Se₃ by over half."], "caution": "Some of these results are doubtful; see the notes after them.", "structure": {"cell": {"a": 10.163, "b": 7.833, "c": 5.659}, "sites": [["Sr", "4c", 0, 0.16, 0.25], ["Ir", "8e", 0.2991, 0, 0], ["Ga", "4c", 0, 0.5634, 0.25], ["Ga", "8g", 0.1903, 0.7808, 0.25]], "relaxed_in": "r²SCAN", "starting_structure": "a calculated one from the Open Quantum Materials Database"}, "values": {"sites": {"Sr": {"Vzz_1e21_V_per_m2": -4.72, "asymmetry": 0.63, "isotope": "87Sr", "quadrupole_coupling_size_MHz": 34.8, "highest_NQR_line_MHz": 5.61}, "Ir": {"Vzz_1e21_V_per_m2": -21.6, "asymmetry": 0.13, "Vzz_axis": "at 47° to its shortest bond (to Ga)", "isotope": "191Ir", "quadrupole_coupling_size_MHz": 426, "highest_NQR_line_MHz": 213}, "Ga1": {"Vzz_1e21_V_per_m2": -9.37, "asymmetry": 0.76, "isotope": "69Ga", "quadrupole_coupling_size_MHz": 38.8, "highest_NQR_line_MHz": 21.2}, "Ga2": {"Vzz_1e21_V_per_m2": 9.27, "asymmetry": 0.99, "isotope": "69Ga", "quadrupole_coupling_size_MHz": 38.3, "highest_NQR_line_MHz": 22.1}}}, "ground_state": {"method": "r²SCAN", "program": "dft", "energy_above_hull_meV_per_atom": 0, "magnetic_order": "none"}, "notes_on_the_results": {"notes": ["Among the atoms of Ir, Vzz lies along 2 different directions.", "By Löwdin's projections in the DFT code, Ir's d orbitals hold 8.12 electrons, and dxy + dx²−y² − (dxz + dyz)/2 − dz² is +0.13, with z along the axis of Vzz. These counts move charge from anions to cations, so they compare only between sites with like neighbours, and to about 0.03 electron. A positive imbalance makes Vzz more positive, but uneven p orbitals, which aren't counted, often outweigh it.", "The gradient at Ir is less sure than the known error says.", "At Sr, Ga1 and Ga2, a coarser mesh of k-points may change the gradient by up to a quarter, or by 0.04 × 10²¹ V/m² where it is small.", "Where the asymmetry is near 1, Vzz's sign and axis say little."]}, "run_times": {"this_property": ["r²SCAN single point with electric field gradients (12 atoms, 900 k-points): 2.0 min on 4 vCPUs (Intel Xeon).", "r²SCAN single point with electric field gradients on a coarser k-mesh as a check (12 atoms, 420 k-points): 1.7 min on 4 vCPUs (Intel Xeon).", "r²SCAN single point (12 atoms, 420 k-points): 9 s on 16 vCPUs (AMD EPYC).", "Together these used 17 vCPU-minutes."]}}